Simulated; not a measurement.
{"formula": "YTaRh2Sb2", "space_group": "Pmn2_1", "property": "band gap", "method": {"name": "HSE06, without phonons or spin–orbit coupling, but for the values that name the coupling", "program": "dft", "known_error": "In our tests on 13 compounds of Ru, Rh or Os without moments, to which it gave under 2.3 eV, HSE06's gap was always wider than the measured one, by 0.35 eV on average."}, "notes": ["HSE06's band edges were sought on its k-mesh, at points where the ground state's bands lie at or near their edges, and where its own levels pointed to a narrower gap. So a place that symmetry doesn't fix is usually taken from those bands, and is only rough.", "The change that spin–orbit coupling makes to the gap is from HSE06 made self-consistent with it.", "Coordinates of k are in the reciprocal axes of the conventional cell."], "values": {"band_gap_eV": 1.29, "gap_type": "indirect", "valence_top_at": "Γ", "conduction_bottom_at": "near k = (0.46, 0, 0)", "least_direct_gap_eV": 1.39, "least_direct_gap_at": "Γ", "band_gap_with_spin_orbit_eV": 1.17, "least_direct_gap_with_spin_orbit_eV": 1.38}, "structure": {"cell": {"a": 4.467, "b": 8.98, "c": 6.334}, "sites": [["Y", "2a", 0, 0.123, 0], ["Ta", "2a", 0, 0.6198, 0.0126], ["Rh", "2a", 0, 0.3917, 0.2735], ["Rh", "2a", 0, 0.8479, 0.2332], ["Sb", "2a", 0, 0.1309, 0.4958], ["Sb", "2a", 0, 0.6245, 0.5222]], "relaxed_in": "r²SCAN", "starting_structure": "a calculated one from the Open Quantum Materials Database"}, "ground_state": {"method": "r²SCAN", "program": "dft", "energy_above_hull_meV_per_atom": 0, "band_gap_eV": 0.97, "band_gap_with_spin_orbit_eV": 0.85, "magnetic_order": "none"}, "run_times": {"this_property": ["HSE06 single point with band energies, 2 runs (12 atoms): 16 s (18 k-points, bands at 2 k-points) and 42 s (72 k-points, bands at 4 k-points) on 16 vCPUs (AMD EPYC).", "HSE06+SOC single point with band energies (12 atoms, 18 k-points, bands at 2 k-points): 68 s on 32 vCPUs (AMD EPYC).", "Together these used 52 vCPU-minutes."]}}